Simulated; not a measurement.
{"formula": "C12H4F6", "space_group": "C2/c", "property": "orbital make-up of the electronic states", "method": {"name": "r²SCAN+rVV10, with Löwdin's projections of the states", "program": "our DFT code", "known_error": "In our tests on 61 crystals, our DFT code and VASP agreed within 0.05 eV on a centre and 1 point on a share nine times in ten, but another choice of orbitals often changes a share by 10 to 60% of itself, and typically moves a centre by 0.1 eV, or by 0.3 for an early metal's d and 0.7 for a metal's p."}, "notes": ["Our DFT code projects the states on free atoms' orbitals, made orthogonal by Löwdin's method, and our own script averages over energy, so counts and shares are approximate.", "A shell's centre is the mean energy of the middle 80% of its filled states, over all its element's atoms, and its marks are the means around their 10% and 90% points. Its count includes its share of the bonds, so a formally empty shell has one too.", "What a shell has below the lowest energy that is counted, as in the 2s bands of N, O and F, is left out, so its count can be short.", "Energies are from the valence-band top, and states are counted down to −12 eV. A shell may have gaps between its marks, so its centre is a mean and needn't be a level. Weight in a distant band can pull a mark far out, and the centre too.", "The shares of the highest filled and the lowest empty state are means over any states that are degenerate with them. Those within 0.3 eV can differ, since a flatter band nearby can outweigh that state.", "The rest of the states lies in shells that aren't named, such as most elements' outer s, or in no orbital, as between the atoms.", "The remaining notes are on the crystal's structure and ground state.", "In a crystal of molecules, the gap in r²SCAN+rVV10 was typically 35 to 45% narrower than by G₀W₀ in our tests."], "values": {"filled_shells": {"C 2p": {"electrons_per_atom": 2.6, "centre_eV": -5.24, "lower_mark_eV": -9.8, "upper_mark_eV": -0.7}, "H 1s": {"electrons_per_atom": 0.7, "centre_eV": -6.07, "lower_mark_eV": -9.4, "upper_mark_eV": -3.9}, "F 2p": {"electrons_per_atom": 5.3, "centre_eV": -5.9, "lower_mark_eV": -9.4, "upper_mark_eV": -3.2}}, "shares_within_0.3_eV_of_the_valence_band_top_percent": {"C 2p": 85, "F 2p": 13, "the rest": 1}, "shares_within_0.3_eV_of_the_conduction_band_bottom_percent": {"C 2p": 89, "F 2p": 7, "the rest": 4}, "shares_of_the_highest_filled_state_percent": {"C 2p": 85, "F 2p": 13, "the rest": 1}, "shares_of_the_lowest_empty_state_percent": {"C 2p": 89, "F 2p": 6, "the rest": 4}}, "structure": {"cell": {"a": 12.866, "b": 6.195, "c": 11.979, "beta": 110.64}, "sites": [["C", "8f", 0.0364, 0.0307, 0.2145], ["C", "8f", 0.0368, 0.197, 0.1362], ["C", "8f", 0.1014, 0.1977, 0.0654], ["C", "8f", 0.1082, 0.1405, 0.7184], ["C", "8f", 0.1678, 0.0187, 0.0729], ["C", "8f", 0.1744, 0.1524, 0.6494], ["H", "8f", 0.097, 0.328, 0.0039], ["H", "8f", 0.2281, 0.2893, 0.6545], ["F", "8f", 0.0332, 0.3623, 0.3744], ["F", "8f", 0.1131, 0.3032, 0.7934], ["F", "8f", 0.2276, 0.0086, 0.0011]], "relaxed_in": "r²SCAN+rVV10", "starting_structure": "a measured one from the Crystallography Open Database"}, "ground_state": {"method": "r²SCAN+rVV10", "program": "our DFT code", "energy_above_hull_meV_per_atom": 293, "magnetic_order": "none"}, "notes_on_the_results": {"notes": ["The remaining notes are on the crystal's structure and ground state.", "Its volume ends 5% smaller than in the measured structure from which it began. The calculation leaves out thermal and zero-point expansion."]}, "run_times": {"this_property": ["Our DFT code, r²SCAN+rVV10 single point with density of states (44 atoms, 5×5×5 k-mesh, 10×10×10 k-mesh for the density of states): 3.0 min on 16 vCPUs (Intel Xeon)."]}}